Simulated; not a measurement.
{"conductor": "Mo (bcc)", "boundary": "Σ61 (11 1 0)[001] symmetric tilt boundary", "disorientation_deg": 10.4, "series": ["The resistance of grain boundaries in Mo (bcc): symmetric tilt about [001]", "The resistance of the Σ61 (11 1 0)[001] symmetric tilt boundary in cubic conductors"], "method": "Landauer transmission at zero bias between two semi-infinite perfect crystals, from plane-wave PAW DFT in our DFT code, in r²SCAN, PBEsol and LAK (the meta-GGA of Lebeda, Aschebrock and Kümmel), all on one structure. The junction's potential comes from a slab of 197 atoms, with about 15 Å or more of each crystal, k-points that span 38 Å or more, a Gaussian smearing of 0.1 eV and no search for lower electronic states. The program then solved that slab again with Fermi–Dirac occupations at 300 K, on k-points that it chose for an error of 1% in the resistance (49 inequivalent ones in r²SCAN, where the table of runs counts the first run's). Each crystal's potential comes from a bulk run of its own. The plane waves fade out smoothly around 450 eV in r²SCAN, 300 eV in PBEsol and 570 eV in LAK. The conductance per area, G, is averaged over the electrons' energies at 300 K, with the atoms at rest, and is summed over 498 inequivalent k-points in r²SCAN, which the program refined. With G₁ and G₂ the perfect crystals' ballistic conductances, the specific resistance is 1/G − (1/G₁ + 1/G₂)/2, a formula that takes the arriving electrons' directions to be randomised. 1 fΩ m² is 10⁻¹⁵ Ω m².", "structure_found_by": "The clean boundary is flat, ordered and at 0 K. 3,417 trials on interatomic potentials, ranked by the learned potential PET-MAD, proposed its forms. r²SCAN relaxed the best in a periodic bicrystal, whose boundaries are about 14 Å apart, and this is the lowest that ended soundly, or the simplest that ties with it. It was then set between two perfect crystals at r²SCAN's lattice, which were held at the offset of that bicrystal's grains, and r²SCAN relaxed the 26 Å between them again, in a slab with about 7 Å or more of each.", "tests": "On 15 ordered grain boundaries in 11 conductors, 25 Å of each crystal in the slab changed the resistance by at most 0.5%. Relaxing a region about 10 Å thicker around each of those boundaries changed its resistance by at most 2%. As a second code, SIESTA with TBtrans repeated 200 of our smaller ordered boundaries in PBEsol, on the same structures and by the same formula. Of those, 95 had a guest, and 183 were drawn at random. It gave no result on 2 more. Our DFT code's whole resistance differed from SIESTA's by a median 1.3%, and by at most 20%.", "lab_check": "This method missed its lab check. As a share of what measured polycrystals show for each boundary crossed, which is itself uncertain by up to twofold, the median resistance of clean coincidence boundaries was about 90% in Al, 20% in Cu and 20% in Ni. Against less certain measurements it was about 50% in Au and 80% in Mo. Aluminium's coherent twin resisted 9 times as much as in its one measurement, in each of two programs. Earlier studies by this method missed too, as real boundaries in bulk metals resisted more than the calculated ones.", "doubts": ["Some of these results are doubtful; see the notes after them."], "results": {"r²SCAN": {"specific_resistance_fOhm_m2": 0.321, "conductance_per_fOhm_m2": 0.8873, "perfect_crystal's_ballistic_conductance_per_fOhm_m2": 1.24, "percent_of_channels_reflected": 28.5, "program's_estimate_of_the_k_sum's_error_in_the_conductance_percent": 0.9}, "PBEsol": {"specific_resistance_fOhm_m2": 0.306, "conductance_per_fOhm_m2": 0.9162, "perfect_crystal's_ballistic_conductance_per_fOhm_m2": 1.27, "percent_of_channels_reflected": 28.1, "program's_estimate_of_the_k_sum's_error_in_the_conductance_percent": 0.9}, "LAK": {"specific_resistance_fOhm_m2": 0.339, "conductance_per_fOhm_m2": 0.851, "perfect_crystal's_ballistic_conductance_per_fOhm_m2": 1.2, "percent_of_channels_reflected": 28.9, "program's_estimate_of_the_k_sum's_error_in_the_conductance_percent": 0.9}}, "range_across_methods_as_percent_of_their_mean": 10.2, "resistivity_that_one_such_boundary_across_a_line_every_10_nm_would_add_uOhm_cm": {"r²SCAN": 3.21, "PBEsol": 3.06, "LAK": 3.39}, "copper_calculated_likewise": {"boundary": "Σ5 (210)[001] symmetric tilt boundary", "specific_resistance_fOhm_m2": {"r²SCAN": 0.142, "PBEsol": 0.14, "LAK": 0.146}, "this_boundary's_over_that": {"r²SCAN": 2.3, "PBEsol": 2.2, "LAK": 2.3}}, "the_boundary": {"about": "In r²SCAN, for the clean boundary in the periodic bicrystal. A bond joins atoms within 3.8 Å. An atom is disturbed if its neighbours lie, as a root mean square, over a tenth of the shortest bond from their places in either grain. The grains are distorted even in their middles, so the bicrystal's two boundaries interact. ", "lattice_constants_A": [3.151, 3.151, 3.151], "energy_J_m2": 1.396, "excess_volume_A3_per_A2": 0.13, "repeat's_area_A2": 54.8, "the_boundary's_plane_is": "a mirror", "disturbed_atoms_per_nm2": 10.9, "net_bonds_missing_per_nm2": 5.5, "shortest_distances_A": {"bicrystal": {"Mo–Mo": 2.55}, "bulk": {"Mo–Mo": 2.73}}}, "its_electrons": {"method": "r²SCAN", "percent_reflected_at_0.15_eV_below_the_Fermi_level_at_it_and_0.15_eV_above": [29, 29, 27], "least_and_most_Bader_charge_e": {"between_the_crystals": {"Mo": [-0.06, 0.1]}, "in_the_lower_crystal": {"Mo": 0.0}}}, "structure": {"repeat_in_the_plane_A": [[3.1508, 0.0, 0.0], [-1.5754, 17.4007, 0.0]], "lower_crystal": {"fills_the_heights_below_A": 1.063, "vectors_A": [[3.1508, 0.0, 0.0], [1.5754, 17.4007, 0.0], [0.0, -3.1378, 0.2853]], "atoms_A": [["Mo", -0.788, 10.269, 6.911]]}, "atoms_between_A": [["Mo", 2.363, 3.428, 1.229], ["Mo", 2.363, 0.293, 1.492], ["Mo", 0.788, 14.548, 1.753], ["Mo", 0.788, 11.396, 2.039], ["Mo", 0.788, 8.255, 2.343], ["Mo", 0.788, 5.136, 2.653], ["Mo", 0.788, 2.016, 2.932], ["Mo", -0.788, 16.277, 3.182], ["Mo", -0.788, 13.119, 3.44], ["Mo", -0.788, 9.961, 3.756], ["Mo", 2.363, 6.834, 4.096], ["Mo", 2.363, 3.726, 4.4], ["Mo", 2.363, 0.6, 4.634], ["Mo", 0.788, 14.845, 4.855], ["Mo", 0.788, 11.675, 5.131], ["Mo", 0.788, 8.529, 5.497], ["Mo", 0.788, 5.421, 5.85], ["Mo", 0.788, 2.317, 6.104], ["Mo", -0.788, 16.58, 6.298], ["Mo", -0.788, 13.407, 6.518], ["Mo", -0.788, 10.232, 6.862], ["Mo", 2.363, 7.109, 7.285], ["Mo", 2.363, 4.021, 7.606], ["Mo", 2.363, 0.906, 7.781], ["Mo", 0.788, 15.143, 7.939], ["Mo", 0.788, 11.956, 8.187], ["Mo", 0.788, 8.797, 8.658], ["Mo", 0.788, 5.704, 9.087], ["Mo", 0.788, 2.619, 9.3], ["Mo", -0.788, 16.879, 9.411], ["Mo", -0.788, 13.698, 9.565], ["Mo", -0.788, 10.498, 9.913], ["Mo", 2.363, 7.366, 10.507], ["Mo", 2.363, 4.325, 10.864], ["Mo", 2.363, 1.19, 10.941], ["Mo", 0.788, 15.431, 11.009], ["Mo", 0.788, 12.245, 11.176], ["Mo", 0.788, 8.997, 11.819], ["Mo", 0.788, 6.028, 12.458], ["Mo", 0.788, 2.872, 12.507], ["Mo", -0.788, 17.114, 12.538], ["Mo", -0.788, 13.975, 12.58], ["Mo", -0.788, 10.748, 12.826], ["Mo", 2.363, 4.513, 14.107], ["Mo", 0.788, 12.501, 14.107], ["Mo", 2.363, 1.329, 14.107], ["Mo", 2.363, 7.741, 14.107], ["Mo", 0.788, 15.588, 14.107], ["Mo", -0.788, 10.748, 15.388], ["Mo", -0.788, 13.975, 15.634], ["Mo", -0.788, 17.114, 15.676], ["Mo", 0.788, 2.872, 15.706], ["Mo", 0.788, 6.028, 15.756], ["Mo", 0.788, 8.997, 16.395], ["Mo", 0.788, 12.245, 17.038], ["Mo", 0.788, 15.431, 17.205], ["Mo", 2.363, 1.19, 17.273], ["Mo", 2.363, 4.325, 17.349], ["Mo", 2.363, 7.366, 17.706], ["Mo", -0.788, 10.498, 18.3], ["Mo", -0.788, 13.698, 18.649], ["Mo", -0.788, 16.879, 18.803], ["Mo", 0.788, 2.619, 18.913], ["Mo", 0.788, 5.704, 19.126], ["Mo", 0.788, 8.797, 19.556], ["Mo", 0.788, 11.956, 20.027], ["Mo", 0.788, 15.143, 20.275], ["Mo", 2.363, 0.906, 20.433], ["Mo", 2.363, 4.021, 20.608], ["Mo", 2.363, 7.109, 20.928], ["Mo", -0.788, 10.232, 21.351], ["Mo", -0.788, 13.407, 21.696], ["Mo", -0.788, 16.58, 21.915], ["Mo", 0.788, 2.317, 22.11], ["Mo", 0.788, 5.421, 22.364], ["Mo", 0.788, 8.529, 22.717], ["Mo", 0.788, 11.675, 23.082], ["Mo", 0.788, 14.845, 23.358], ["Mo", 2.363, 0.6, 23.58], ["Mo", 2.363, 3.726, 23.814], ["Mo", 2.363, 6.834, 24.118], ["Mo", -0.788, 9.961, 24.458], ["Mo", -0.788, 13.119, 24.774], ["Mo", -0.788, 16.277, 25.031], ["Mo", 0.788, 2.016, 25.282], ["Mo", 0.788, 5.136, 25.56], ["Mo", 0.788, 8.255, 25.871], ["Mo", 0.788, 11.396, 26.175], ["Mo", 0.788, 14.548, 26.46], ["Mo", 2.363, 0.293, 26.721], ["Mo", 2.363, 3.428, 26.985]], "upper_crystal": {"fills_the_heights_above_A": 27.151, "vectors_A": [[-3.1508, 0.0, 0.0], [-1.5754, -17.4007, 0.0], [0.0, 3.1378, 0.2853]], "atoms_A": [["Mo", 2.363, 7.131, 21.017]]}}, "notes_on_the_results": {"doubts": ["In r²SCAN: the program didn't reach its target for the k-points.", "In the transmission's longer slab r²SCAN leaves a force of 0.14 eV/Å on a relaxed atom."]}, "run_times": ["r²SCAN relaxation between two leads, in our DFT code (141 atoms): 16 s on one H200.", "r²SCAN transmission in our DFT code (197 atoms): 327 s on one H200.", "PBEsol transmission in our DFT code (197 atoms): 628 s on one H200.", "LAK transmission in our DFT code (197 atoms): 3,268 s on one H200."]}